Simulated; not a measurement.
{"formula": "KNi(SO4)F", "space_group": "Pna2_1", "property": "effective masses", "method": {"name": "r²SCAN+U without spin–orbit coupling or phonons, as the bare bands' conductivity masses, averaged over each edge's carriers at 300 K", "program": "The DFT code and BoltzTraP2 26.3.1"}, "notes": ["A carrier's mass is the harmonic mean over directions.", "The distance to the next band is the least at one k-point, among the states within 0.1 eV of the edge.", "The moments are held in their order, which a real crystal may have lost at 300 K. Another order, even of nearly the same energy, can halve or double a heavy mass.", "Values are capped at 50 mₑ. A heavier mass is only rough, and the interpolation's noise can make it far too light.", "These masses can depend strongly on the U, and with the same U two codes differed by a quarter in one of our tests. Real carriers in such a crystal may hop as small polarons, which are left out.", "The remaining notes are on the crystal's structure and ground state.", "In our tests on oxides of divalent Mn or Ni, the gap in r²SCAN with a U was mostly too narrow, by up to 1.8 eV.", "r²SCAN+U can choose the wrong magnetic order, or give one to a crystal that really has none."], "caution": "Some of these results are doubtful; see the notes after them.", "structure": {"cell": {"a": 12.885, "b": 6.423, "c": 10.67}, "sites": [["K", "4a", 0.1082, 0.1956, 0], ["K", "4a", 0.1291, 0.7727, 0.2573], ["Ni", "4a", 0.1248, 0.5007, 0.5457], ["Ni", "4a", 0.2499, 0.2549, 0.2946], ["S", "4a", 0.003, 0.6609, 0.7971], ["S", "4a", 0.1806, 0.0029, 0.5434], ["O", "4a", 0.0117, 0.4814, 0.4055], ["O", "4a", 0.0152, 0.5272, 0.6843], ["O", "4a", 0.0893, 0.2044, 0.2785], ["O", "4a", 0.093, 0.7982, 0.8173], ["O", "4a", 0.1103, 0.8229, 0.5222], ["O", "4a", 0.1155, 0.1853, 0.5697], ["O", "4a", 0.2468, 0.4619, 0.1484], ["O", "4a", 0.2466, 0.0309, 0.4304], ["F", "4a", 0.2301, 0.4946, 0.4096], ["F", "4a", 0.2405, 0.53, 0.6659]], "relaxed_in": "r²SCAN+U (U = 2.4 eV on Ni)", "starting_structure": "a calculated one from the Materials Cloud three-dimensional crystals database, as copied in the data set Massive Atomic Diversity"}, "values": {"electron_mass_mₑ": 2.9, "electron_masses_by_direction_mₑ": {"along a": 0.97, "along c": "over 50", "along b": "over 50"}, "electron_density_of_states_mass_mₑ": 5.5, "effective_density_of_conduction_states_at_300_K_per_cm3": 3.3e+20, "distance_to_the_next_conduction_band_of_its_spin_eV": 0.07, "hole_mass_mₑ": 5.9, "hole_masses_by_direction_mₑ": {"along a": 3.2, "along c": 7.5, "along b": 16}, "hole_density_of_states_mass_mₑ": 5.0, "effective_density_of_valence_states_at_300_K_per_cm3": 2.8e+20, "distance_to_the_next_valence_band_of_its_spin_eV": 0.0}, "ground_state": {"method": "r²SCAN+U", "program": "dft", "energy_above_hull_meV_per_atom": 0, "magnetic_order": "antiferromagnetic"}, "notes_on_the_results": {"notes": ["Electrons: 0.97 mₑ along a, over 3900 along c and over 3900 along b, with a harmonic mean of 2.92. Their density-of-states mass, with all bands and valleys, is 5.52 mₑ. At the edge's own wavevector, the next band of its spin lies 0.18 eV higher. Among the states within 0.1 eV of the edge, that vertical distance falls to about 0.07 eV.", "The magnetic cell is twice as large as the crystal's primitive cell. That folds the bands, so the next band can be the same one, brought from another wavevector."], "on_the_method": {"known_error": "We have no test on magnets or on bands as narrow as its holes', whose masses depend strongly on the functional and the U, and whose real carriers often hop as small polarons."}}, "run_times": {"this_property": ["r²SCAN+U single point with band energies, 15 runs (128 atoms, 3×3×3 k-mesh, spin-polarised): from 4.5 min (bands at 1 k-point) to 26 min (bands at 80 k-points) on 16 vCPUs, summing to 4.4 h.", "BoltzTraP2, band interpolation and Boltzmann transport (128 atoms, 84 bands, 342 irreducible k-points): 9 s on 4 vCPUs (Intel Xeon).", "Together these used 70 vCPU-hours."]}}